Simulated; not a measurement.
{"formula": "PbCd2ZnF8", "space_group": "P2/m", "property": "effective masses", "method": {"name": "r²SCAN without spin–orbit coupling or phonons, as the bare bands' conductivity masses, averaged over each edge's carriers at 300 K", "program": "The DFT code and BoltzTraP2 26.3.1", "known_error": "Without spin–orbit coupling, masses in compounds of Tl, Pb, Bi, Po or At can be far off, and in our tests on two lead chalcogenides were about four times the measured ones or more."}, "notes": ["A carrier's mass is the harmonic mean over directions.", "The distance to the next band is the least at one k-point, among the states within 0.1 eV of the edge.", "Spin–orbit coupling on its heavy atoms can change the masses markedly.", "Coordinates of k are in the reciprocal axes of the conventional cell.", "The remaining notes are on the crystal's structure and ground state.", "Without spin–orbit coupling, the gap in r²SCAN of a halide of Tl or Pb is typically about 10% too narrow.", "With spin–orbit coupling a gap in r²SCAN is usually too narrow, so it needn't be nearer the real one than the gap without."], "values": {"electron_mass_mₑ": 0.93, "electron_masses_by_direction_mₑ": {"along a": 0.74, "along b": 0.76, "along c": 1.8}, "electron_density_of_states_mass_mₑ": 0.96, "effective_density_of_conduction_states_at_300_K_per_cm3": 2.3e+19, "conduction_bottom_at": "zone-boundary point k = (0, 0, 0.5)", "distance_to_the_next_conduction_band_eV": 1.9, "hole_mass_mₑ": 2.1, "hole_masses_by_direction_mₑ": {"at 13° from [10−1]": 0.93, "along b": 3.2, "at 12° from [101]": 14}, "hole_density_of_states_mass_mₑ": 3.4, "effective_density_of_valence_states_at_300_K_per_cm3": 1.6e+20, "valence_top_at": "zone-boundary point k = (0.5, 0.5, 0)", "distance_to_the_next_valence_band_eV": 0.71}, "structure": {"cell": {"a": 5.031, "b": 7.047, "c": 5.112, "beta": 90.72}, "sites": [["Pb", "1a", 0, 0, 0], ["Cd", "2l", 0.5, 0.2659, 0.5], ["Zn", "1b", 0, 0.5, 0], ["F", "2m", 0.3717, 0, 0.7146], ["F", "2n", 0.3089, 0.5, 0.733], ["F", "4o", 0.167, 0.2876, 0.2148]], "relaxed_in": "r²SCAN", "starting_structure": "a calculated one from the Alexandria database"}, "ground_state": {"method": "r²SCAN", "program": "dft", "energy_above_hull_meV_per_atom": 64, "magnetic_order": "none"}, "run_times": {"this_property": ["r²SCAN single point with band energies (12 atoms, 60 k-points, bands at 86 k-points): 22 s on 4 vCPUs (Intel Xeon).", "r²SCAN single point with band energies, 4 runs (12 atoms, 60 k-points): from 13 s (bands at 257 k-points) to 28 s (bands at 296 k-points) on 16 vCPUs (Intel Xeon), summing to 77 s.", "BoltzTraP2, band interpolation and Boltzmann transport (12 atoms, 2 bands, 599 irreducible k-points): 4 s on 4 vCPUs (Intel Xeon).", "Together these used 22 vCPU-minutes."]}}